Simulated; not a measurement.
{"formula": "RuO2", "space_group": "P4_2/mnm", "property": "the optical frequencies, with the atoms that move in each", "method": {"name": "lattice dynamics at Γ, starting from the crystal as relaxed in B3LYP", "program": "our DFT code", "run_in": "B3LYP", "as_run": ["Our DFT code calculated the vibrations at Γ by perturbation theory in B3LYP, for the relaxed crystal, in its magnetic order. The force constants come from a coarser k-mesh than usual, on which soft polar vibrations come out too soft."], "in_general": "The harmonic frequencies at the zone centre of the primitive cell are calculated in the ground state's own method and magnetic order, for a metal or an insulator. They leave out the longitudinal shift, anharmonicity and the rest of the zone, so they can't show that a crystal is stable. Against 15 or more crystals' measurements, r²SCAN's and HSE06's highest frequency was typically 2 or 3% off, more if soft. Our DFT code gives the force constants, or VASP the forces on displaced atoms, from which our own scripts take them. The scripts impose the crystal's symmetry and the acoustic sum rule, and find the modes."}, "notes": ["Our DFT code calculated the vibrations at Γ by perturbation theory in B3LYP, for the relaxed crystal, in its magnetic order. The force constants come from a coarser k-mesh than usual, on which soft polar vibrations come out too soft."], "structure": {"cell": {"a": 4.546, "c": 3.128}, "sites": [["Ru", "2a", 0, 0, 0], ["O", "4f", 0.3039, 0.3039, 0]], "relaxed_in": "B3LYP", "starting_structure": "a measured one from the Crystallography Open Database"}, "values": {"lowest_optical_vibration_at_Γ_in_cm⁻¹": 173, "highest_vibration_at_Γ_without_the_longitudinal_shift_in_cm⁻¹": 756}, "notes_on_the_results": {"notes": ["Optical vibrations at Γ in cm⁻¹, each with the element that has the largest share of its kinetic energy: 173 (95% Ru), 188 (100% O), 297 (×2, 97% Ru), 380 (×2, 85% O), 407 (100% O), 464 (76% O), 534 (×2, 100% O), 566 (95% O), 609 (×2, 88% O), 677 (100% O), 756 (100% O).", "Each element's frequency in cm⁻¹, if one of its atoms moved in every primitive cell, all in step, with the other atoms held, as a root mean square over sites and directions: Ru 259 and O 514. That leaves out the forces between an atom and its own copies, the nearest 3.1 Å away, so an atom that moved alone could be far faster. The root mean square of all the frequencies at Γ, with the three acoustic ones as zero, is 446 cm⁻¹."]}, "run_times": {"this_calculation": ["Our DFT code, B3LYP DFPT Γ-point phonons with their ground state (6 atoms, 175 k-points, spin-polarised): 6.0 min on 16 vCPUs (AMD EPYC)."]}}